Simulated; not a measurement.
{"formula": "Na2TlGa3I6", "space_group": "C2/m", "property": "electric field gradients and quadrupole couplings", "method": {"name": "r²SCAN+rVV10", "program": "dft", "known_error": "In our tests on 74 crystals, 83 quadrupole couplings of various elements lay typically 10% from the measured ones, and within 25% four times in five, though small ones can be far off."}, "notes": ["The gradients are for atoms at rest. Vzz is the tensor's principal value of largest size. A coupling is the size of eQVzz/h, for the isotope's tabulated quadrupole moment Q (Stone, IAEA, INDC(NDS)-0833, 2021). A site's number counts its element's sites in the structure's order.", "Spin–orbit coupling is left out, which can move the gradients at and beside Tl and I. In our tests it moved some heavy elements' by next to nothing, and Bi's in Bi₂Se₃ by over half.", "We haven't compared a gradient at Tl with measurement, so the known error doesn't cover it.", "The remaining notes are on the crystal's structure and ground state.", "Without spin–orbit coupling, the gap in r²SCAN+rVV10 of a halide of Tl or Pb is typically about 10% too narrow.", "With spin–orbit coupling a gap in r²SCAN+rVV10 is usually too narrow, so it needn't be nearer the real one than the gap without."], "structure": {"cell": {"a": 20.123, "b": 4.633, "c": 9.352, "beta": 102.06}, "sites": [["Na", "4i", 0.3305, 0, 0.6591], ["Tl", "2a", 0, 0, 0], ["Ga", "2c", 0, 0, 0.5], ["Ga", "4i", 0.3338, 0, 0.1662], ["I", "4i", 0.1685, 0, 0.5855], ["I", "4i", 0.1752, 0, 0.1], ["I", "4i", 0.4916, 0, 0.7315]], "relaxed_in": "r²SCAN+rVV10", "starting_structure": "a calculated one from the Alexandria database"}, "values": {"sites": {"Na": {"Vzz_1e21_V_per_m2": -0.2, "asymmetry": 0.07, "isotope": "23Na", "quadrupole_coupling_size_MHz": 0.513, "highest_NQR_line_MHz": 0.256}, "Tl": {"Vzz_1e21_V_per_m2": 4.85, "asymmetry": 0.65}, "Ga1": {"Vzz_1e21_V_per_m2": 1.93, "asymmetry": 0.18, "isotope": "69Ga", "quadrupole_coupling_size_MHz": 7.97, "highest_NQR_line_MHz": 4.0}, "Ga2": {"Vzz_1e21_V_per_m2": -1.38, "asymmetry": 0.09, "isotope": "69Ga", "quadrupole_coupling_size_MHz": 5.72, "highest_NQR_line_MHz": 2.86}, "I1": {"Vzz_1e21_V_per_m2": -2.35, "asymmetry": 0.42, "Vzz_axis": "at 17° to its shortest bond (to Na)", "isotope": "127I", "quadrupole_coupling_size_MHz": 39.1, "highest_NQR_line_MHz": 11.4}, "I2": {"Vzz_1e21_V_per_m2": 7.52, "asymmetry": 0.32, "Vzz_axis": "along its bonds to Ga and Tl", "isotope": "127I", "quadrupole_coupling_size_MHz": 125, "highest_NQR_line_MHz": 36.8}, "I3": {"Vzz_1e21_V_per_m2": -4.95, "asymmetry": 0.02, "Vzz_axis": "along its bonds to Ga and Na", "isotope": "127I", "quadrupole_coupling_size_MHz": 82.3, "highest_NQR_line_MHz": 24.7}}}, "ground_state": {"method": "r²SCAN+rVV10", "program": "dft", "energy_above_hull_meV_per_atom": 99, "magnetic_order": "none"}, "notes_on_the_results": {"notes": ["By Löwdin's projections, I1's p orbital along the axis of Vzz holds 1.81 electrons, and the two across it 1.80 each on average; I2's p orbital along the axis of Vzz holds 1.70 electrons, and the two across it 1.81 each on average; I3's p orbital along the axis of Vzz holds 1.82 electrons, and the two across it 1.71 each on average. These counts move charge from anions to cations, so they compare only between sites with like neighbours, and to about 0.03 electron. In our tests an imbalance of under 0.2 electron followed the gradient poorly."]}, "run_times": {"this_property": ["r²SCAN+rVV10 single point with electric field gradients (12 atoms, 96 k-points): 24 s on 16 vCPUs (Intel Xeon).", "r²SCAN+rVV10 single point (12 atoms, 96 k-points): 22 s on 16 vCPUs (Intel Xeon).", "Together these used 12 vCPU-minutes."]}}